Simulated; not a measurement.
{"property": "formation energy and charge levels of a defect in a 2D semiconductor or insulator", "host": "monolayer WSe₂ (2H)", "formula": "WSe2", "defect": "Ir on a site of Se", "symbol": "Ir_Se", "series": ["Atoms on a site of Se, in monolayer WSe₂, with what is put in changing", "Monolayers with Ir on the site of an anion, with the host changing"], "method": "Plane-wave PAW DFT in our DFT code, on a free-standing monolayer that repeats only in its plane, with no symmetry and no vibrations. r²SCAN+rVV10 made 65 rough relaxations in a cell of 48 sites at one k-point, from different sites, remade bonds, random moves and net spins, and from the lowest neutral shapes among 120 relaxations in a learned potential. The search had no starts from the learned potential PET-MAD. In 3,051 other cases its starts gave a neutral form over 0.1 eV (4% of a typical gap) below the other first starts' in 1.0%, and such a form of another defect in 2.4%. That test covered only neutral states. r²SCAN+rVV10 relaxed the lowest few at each charge in the main cell of 108 sites at Γ, and HSE06, which has no dispersion here, relaxed the lowest few of those, and each charge's shape at the next. r²SCAN+rVV10 also tried HSE06's lowest. rev-vdW-DF2 relaxed only r²SCAN+rVV10's lowest, or failing that HSE06's. Each of these three functionals has its own lattice, which is held. Forces were brought under 0.025 eV/Å. The charges from −2 to +2 were tried. The screened hybrid is a single point on HSE06's structure. It is r²SCAN with a share of exact exchange that follows the sheet's calculated screening, from 6% at short range to 100% at long range. Spin–orbit coupling is only in the values that name it, which are single points with any moment along the normal. Each listed charge's lowest state in the main cell was tested by our DFT code's search for lower electronic states. A charged cell is corrected to a lone defect by our own form of the dielectric-slab correction (after Komsa and others, Phys. Rev. X 4, 031044), with r²SCAN+rVV10's static polarisabilities and the far atoms' potentials.", "lab_check_and_known_error": "This kind missed its lab check for levels, sites and ionisation energies, and passed it for the type of doping. The levels were measured by tunnelling in Mo and W dichalcogenides on substrates, while these sheets are free, and are themselves uncertain by 0.1 to 0.35 eV. With spin–orbit shifts added, HSE06's one-electron levels missed 21 measured depths by 0.30 eV on average (14% of the gap, against a mark of 10%), mostly by being shallower, and ordered 87% of clearly different pairs rightly. Its charge transition levels missed 12 by 0.29 eV (15%), the screened hybrid's by 0.27 (14%), and both ordered only 55% rightly. HSE06 had the measured type of doping in 24 of 26 cases, and the site, shape or spin in 10 of 14, some of them measured on thicker crystals, and two hosts' ionisation energies missed by 3% on average. Before doubtful measurements were set aside those were 25 of 29, 10 of 15 and, for three hosts, 6%. No formation energy was checked against a measurement. In r²SCAN+rVV10, and mostly in Mo and W dichalcogenides, a cell about twice as large moved formation energies and levels by 0.02 eV on average (under 1% of the mean energy or gap), though a shallow carrier's can move by 0.2. In that functional VASP repeated 49 formation energies to 0.02 eV on average (0.7% of their mean size), and 99 levels to under 0.01 eV (0.3% of the gap). In 59 cases from across this kind, a search with three times the starts found an HSE06 state that was over 0.1 eV lower (4% of a typical gap) at 10 of 195 charges, by up to 0.85 eV, though at none in a Mo or W dichalcogenide.", "definitions": "A defect counts as named while its guests stay near their sites and no other atom leaves its own by most of a bond. Other defects of the same atoms, such as swaps, weren't searched in full. Charge transition levels are thermodynamic, between the lowest shapes and spins found at each charge, and include the weakly screened energy of charging a sheet in vacuum. Of the band gaps, only the screened hybrid's and G₀W₀'s have that energy too, so a level just beyond another method's edge (a negative depth) can be inside a free sheet's gap. The screened hybrid's depths can be a few tenths of an eV too large, as its gap is mostly wider than G₀W₀'s and lacks spin–orbit coupling. A substrate or a dielectric would narrow the gap, and make donors and acceptors shallower. A carrier spreads over the cell if its mean weight on the outer half of the atoms is over 60% of that on all. A charge that is only such a carrier isn't counted, and a method that doesn't hold a charge has no value for its levels. A defect that is positive at mid-gap acts as a donor, and one that is negative as an acceptor, while a neutral one may still be a deep trap. There two charges are given where a level lies within 0.1 eV, and a neutral defect's spread carrier counts as given up. The screening length is 2π times the in-plane polarisability. One-electron levels are Kohn–Sham eigenvalues above that method's valence band, aligned by the far atoms with no charge correction. They're among the ten bands on either side of the last filled one, less those that spread over the cell. Without spin or spin–orbit coupling each holds two electrons. HSE06's solid reservoirs have r²SCAN+rVV10's cells, which are scaled to its own minimum unless they hold layers, chains or molecules. In a limit that is rich in one of the host's elements, the monolayer sets the other's, and no further compound is considered. A method in which the monolayer is unstable against its elements has no such limits. Heights count from the bent sheet, and nearest atoms are in Å from the defect's middle, with z along the normal. Moments are Hirshfeld's. A small v is a vacancy.", "notes": ["HSE06 suits metals poorly, so its formation energies that rest on metallic Ir are less sure, though the levels don't rest on that. In HSE06, r²SCAN+rVV10 and rev-vdW-DF2 that metal has a cohesion of about 6.4, 7.6 and 7.7 eV an atom.", "Ir_Se(+1) has another spin within 0.05 eV in HSE06, so its spin is undecided.", "At the charge +2, HSE06 didn't hold a further hole at the defect.", "At the charge -2, r²SCAN+rVV10 didn't hold a further electron at the defect.", "In HSE06 the charge +1 is stable over less than 0.15 eV, which is within the method's error."], "host_values": {"lattice_constants_Å": {"HSE06": [3.287], "r²SCAN+rVV10": [3.299], "rev-vdW-DF2": [3.304]}, "bonds_in_HSE06_Å": {"W–Se": [2.52]}, "band_gap_eV": {"HSE06": 2.08, "screened hybrid": 2.58, "r²SCAN+rVV10": 1.7, "rev-vdW-DF2": 1.6, "r²SCAN+rVV10 with spin–orbit coupling": 1.41, "G₀W₀ from r²SCAN, on HSE06's structure": 2.35}, "valence_band_from_the_vacuum_eV": {"HSE06": -5.47, "screened hybrid": -5.77, "r²SCAN+rVV10": -5.34, "rev-vdW-DF2": -5.31, "r²SCAN+rVV10 with spin–orbit coupling": -5.09}, "static_screening_length_in_r²SCAN+rVV10_Å": 44.1, "formation_energy_eV_per_formula_unit": {"HSE06": -1.94, "r²SCAN+rVV10": -1.62, "rev-vdW-DF2": -1.48}}, "formation_energy_when_neutral_eV": {"from fcc Ir and solid Se (P3_121)": {"HSE06": 4.39, "r²SCAN+rVV10": 4.58, "rev-vdW-DF2": 4.29}, "on the two limits": "They are lower bounds, since a guest's own compounds with the host's elements may form first, which can raise them by several eV.", "W-rich, with Ir from fcc Ir": {"HSE06": 3.42, "r²SCAN+rVV10": 3.76, "rev-vdW-DF2": 3.55}, "Se-rich, with Ir from fcc Ir": {"HSE06": 4.39, "r²SCAN+rVV10": 4.58, "rev-vdW-DF2": 4.29}}, "charge_with_the_Fermi_level_at_mid_gap": {"HSE06": "0", "screened hybrid": "0", "r²SCAN+rVV10": "0", "rev-vdW-DF2": "0 or -1"}, "charges_stable_within_the_gap": {"HSE06": [1, 0, -1], "screened hybrid": [1, 0, -1]}, "charge_transition_levels": [{"transition": "(+1/0)", "from_the_vacuum_eV": {"HSE06": -5.42, "screened hybrid": -5.37, "r²SCAN+rVV10": -5.33, "rev-vdW-DF2": -5.37, "r²SCAN+rVV10 with spin–orbit coupling": -5.27}, "above_the_valence_band_eV": {"HSE06": 0.06, "screened hybrid": 0.4, "r²SCAN+rVV10": 0.01, "rev-vdW-DF2": -0.06, "r²SCAN+rVV10 with spin–orbit coupling": -0.18}, "below_the_conduction_band_eV": {"HSE06": 2.02, "screened hybrid": 2.18, "r²SCAN+rVV10": 1.69, "rev-vdW-DF2": 1.66, "r²SCAN+rVV10 with spin–orbit coupling": 1.59}}, {"transition": "(0/-1)", "from_the_vacuum_eV": {"HSE06": -4.25, "screened hybrid": -4.29, "r²SCAN+rVV10": -4.31, "rev-vdW-DF2": -4.42, "r²SCAN+rVV10 with spin–orbit coupling": -4.27}, "above_the_valence_band_eV": {"HSE06": 1.22, "screened hybrid": 1.48, "r²SCAN+rVV10": 1.03, "rev-vdW-DF2": 0.89, "r²SCAN+rVV10 with spin–orbit coupling": 0.82}, "below_the_conduction_band_eV": {"HSE06": 0.85, "screened hybrid": 1.1, "r²SCAN+rVV10": 0.67, "rev-vdW-DF2": 0.7, "r²SCAN+rVV10 with spin–orbit coupling": 0.59}}], "agreement_of_the_methods": "HSE06, r²SCAN+rVV10 and rev-vdW-DF2 agree on the sign of the formation energy from the elements, and span 0.29 eV, or 6% of the largest. HSE06, screened hybrid, r²SCAN+rVV10 and rev-vdW-DF2 agree on its charge at mid-gap, though a level lies close to there. From the vacuum, the 4 functionals' (+1/0) levels span 0.09 eV, or 4% of HSE06's gap. From the vacuum, the 4 functionals' (0/-1) levels span 0.17 eV, or 8% of HSE06's gap.", "states": [{"charge": 1, "method": "HSE06", "net_spin_μB": 2, "structure": "One Ir lies 0.11 Å inwards from a site of Se, with 3 W at 2.50 Å.", "largest_moments_μB": ["Ir 0.99", "W 0.16", "W 0.15", "W 0.14", "W 0.13", "W 0.12", "W 0.12"], "Bader_charges_e": ["Ir -0.50"], "one_electron_levels_in_the_gap_eV": {"HSE06": ["1.59 (×2): up, empty, 60% on W, 26% on Se, 15% on Ir", "0.71 (×2): down, empty, 44% on W, 36% on Ir, 21% on Se", "1.75 (×2): down, empty, 62% on W, 23% on Se, 15% on Ir"], "r²SCAN+rVV10 with spin–orbit coupling": ["0.18: empty", "0.26: empty", "1.03 (×2): empty", "1.14 (×2): empty"]}, "charge_correction_eV": 0.75, "nearest_atoms": ["Ir 0.00 0.00 1.53", "W 1.68 0.98 -0.04", "W -0.02 -1.95 -0.04", "W -1.70 0.97 -0.04", "Se -0.01 0.00 -1.69", "Se 3.27 0.00 1.66", "Se 1.63 -2.84 1.66", "Se 1.62 2.84 1.66", "Se -1.65 2.84 1.66", "Se -3.29 0.00 1.66", "Se -1.66 -2.84 1.66"], "next_states_found": [{"higher_by_eV": {"HSE06": 0.02}, "net_spin_μB": 0, "structure": "One Ir lies 0.32 Å inwards and 0.75 Å sideways from a site of Se, with 4 W at 2.37 (×2), 2.84 and 3.26 Å and 2 Se at 2.67 Å."}, {"higher_by_eV": {"HSE06": 0.12}, "net_spin_μB": 0, "structure": "One Ir lies 0.11 Å inwards and 0.08 Å sideways from a site of Se, with 3 W at 2.46 and 2.52 (×2) Å. Its moments are opposed (a broken-symmetry state), so this isn't a true gap between multiplets."}]}, {"charge": 0, "method": "HSE06", "net_spin_μB": 1, "structure": "One Ir lies 0.06 Å sideways from a site of Se, with 3 W at 2.53 (×2) and 2.57 Å.", "largest_moments_μB": ["Ir 0.72", "W 0.16"], "Bader_charges_e": ["Ir -0.52"], "one_electron_levels_in_the_gap_eV": {"HSE06": ["1.89: up, empty, 63% on W, 24% on Se, 13% on Ir", "1.94: up, empty, 67% on W, 23% on Se, 10% on Ir", "0.10: down, filled, 57% on W, 22% on Se, 20% on Ir", "1.24: down, empty, 48% on Ir, 32% on W, 19% on Se", "1.93: down, empty, 67% on W, 22% on Se, 12% on Ir"], "r²SCAN+rVV10 with spin–orbit coupling": ["0.02: filled", "0.05: filled", "0.12: filled", "0.49: empty", "1.21: empty", "1.25: empty", "1.30: empty"]}, "nearest_atoms": ["Ir 0.00 0.00 1.63", "W 0.08 -1.90 -0.05", "W -1.60 1.02 -0.05", "W 1.69 0.97 -0.04", "Se -3.20 0.04 1.64", "Se -1.56 -2.80 1.64", "Se 3.30 0.02 1.64", "Se 1.66 2.85 1.64", "Se -1.58 2.86 1.65", "Se 1.69 -2.80 1.65", "Se 0.06 0.03 -1.70"]}, {"charge": -1, "method": "HSE06", "net_spin_μB": 0, "structure": "One Ir lies on a site of Se, with 3 W at 2.53 Å.", "Bader_charges_e": ["Ir -0.65"], "one_electron_levels_in_the_gap_eV": {"HSE06": ["0.32: filled, 45% on Ir, 31% on W, 24% on Se", "0.54 (×2): filled, 42% on Ir, 38% on W, 20% on Se"], "r²SCAN+rVV10 with spin–orbit coupling": ["0.15 (×2): filled", "0.32 (×2): filled", "0.56 (×2): filled"]}, "charge_correction_eV": 0.74, "nearest_atoms": ["Ir 0.00 0.00 1.62", "W 0.00 -1.91 -0.05", "W 1.65 0.95 -0.05", "W -1.65 0.95 -0.05", "Se -1.62 2.81 1.64", "Se 1.62 -2.81 1.64", "Se 3.25 0.00 1.64", "Se 1.62 2.81 1.64", "Se -3.25 0.00 1.64", "Se -1.63 -2.81 1.64", "Se 0.00 0.00 -1.70"]}], "run_times": ["r²SCAN+rVV10 single point in our DFT code (48 atoms): 18 s on 4 vCPUs (AMD EPYC).", "r²SCAN+rVV10 rough relaxations of the search, up to eight in turn, in our DFT code, 15 runs (48 atoms): 115 to 2,057 s each on 4 vCPUs (AMD EPYC 9755).", "relaxations with a learned potential, and not DFT (48 atoms): 2 s on one shared H100.", "r²SCAN+rVV10 single point in our DFT code, 5 runs (108 atoms): 47 to 239 s each on 16 vCPUs (AMD EPYC, AMD EPYC 9755, Intel Xeon 6975P-C).", "r²SCAN+rVV10 relaxation in our DFT code, 8 runs (108 atoms): 126 to 495 s each on 16 vCPUs (AMD EPYC 9755, Intel Xeon 6975P-C).", "HSE06 single point in our DFT code (108 atoms): 14 s on one H200.", "HSE06 relaxation in our DFT code, 6 runs (108 atoms): 14 to 41 s each on one H100.", "HSE06 search for a lower electronic state in our DFT code, 4 runs (108 atoms): 43 to 95 s each on one H100.", "r²SCAN+rVV10 search for a lower electronic state in our DFT code, 4 runs (108 atoms): 583 to 1,200 s each on 16 vCPUs (AMD EPYC 9755).", "screened hybrid single point in our DFT code (108 atoms): 36 s on one H200.", "screened hybrid single point with a search for a lower electronic state in our DFT code, 3 runs (108 atoms): 69 to 199 s each on one H100.", "rev-vdW-DF2 single point in our DFT code (108 atoms): 27 s on 16 vCPUs (AMD EPYC).", "rev-vdW-DF2 relaxation with a search for a lower electronic state in our DFT code, 3 runs (108 atoms): 118 to 342 s each on 16 vCPUs (AMD EPYC 9755, Intel Xeon 6975P-C).", "r²SCAN+rVV10 spin–orbit single point in our DFT code (108 atoms): 15 s on one H200.", "r²SCAN+rVV10 spin–orbit single point with a search for a lower electronic state in our DFT code, 3 runs (108 atoms): 36 to 50 s each on one H100."]}